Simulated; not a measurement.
{"formula": "K3La3US8", "space_group": "R-3m", "property": "effective masses", "method": {"name": "r²SCAN+rVV10 without spin–orbit coupling or phonons, as the bare bands' conductivity masses, averaged over each edge's carriers at 300 K", "program": "The DFT code and BoltzTraP2 26.3.1"}, "notes": ["A carrier's mass is the harmonic mean over directions.", "The distance to the next band is the least at one k-point, among the states within 0.1 eV of the edge.", "The masses are averaged over magnetic domains.", "A density-of-states mass is that of one band with both spins which would hold as many carriers.", "The moments are held in their order, which a real crystal may have lost at 300 K. Another order, even of nearly the same energy, can halve or double a heavy mass.", "Values are capped at 50 mₑ. A heavier mass is only rough, and the interpolation's noise can make it far too light.", "In reality an actinide's 5f bands are much changed by spin–orbit coupling and by correlation, which are left out, so the figures for any edge that is made of them are only a rough guide.", "Coordinates of k are in the reciprocal axes of the conventional cell.", "The remaining notes are on the crystal's structure and ground state.", "A partly filled 5f shell has several states in r²SCAN, and a calculation can end in one that is up to 0.1 eV per atom above the lowest, with another gap and another ranking of the magnetic orders.", "The ground state's moments on uranium are the spins alone, without the orbital moments that spin–orbit coupling brings. The real moments on uranium, and their order, may be quite different, or they may vanish.", "r²SCAN puts the filled 5f levels of uranium too high and the empty ones too low, so the real gap may be much wider than r²SCAN's.", "r²SCAN+rVV10 can choose the wrong magnetic order, or give one to a crystal that really has none."], "caution": "Some of these results are doubtful; see the notes after them.", "structure": {"cell": {"a": 8.455, "c": 21.884}, "sites": [["K", "9d", 0.5, 0, 0.5], ["La", "9e", 0.5, 0, 0], ["U", "3a", 0, 0, 0], ["S", "6c", 0, 0, 0.2627], ["S", "18h", 0.1578, 0.8422, 0.0667]], "relaxed_in": "r²SCAN+rVV10", "starting_structure": "a calculated one from the Alexandria database"}, "values": {"electron_mass_mₑ": 3.0, "electron_masses_by_direction_mₑ": {"in the ab plane": 2.0, "along c": "over 50"}, "electron_density_of_states_mass_mₑ": 2.9, "effective_density_of_conduction_states_at_300_K_per_cm3": 1.2e+20, "conduction_bottom_at": "zone-boundary point k = (0, 0.5, 1)", "distance_to_the_next_conduction_band_of_its_spin_eV": 0.21, "distance_to_the_conduction_bottom_of_the_other_spin_eV": 0.74, "hole_mass_mₑ": 3.2, "hole_masses_by_direction_mₑ": {"in the ab plane": 2.2, "along c": "over 50"}, "hole_density_of_states_mass_mₑ": 2.5, "effective_density_of_valence_states_at_300_K_per_cm3": 9.9e+19, "valence_top_at": "Γ", "distance_to_the_next_valence_band_of_its_spin_eV": 0.31, "distance_to_the_valence_top_of_the_other_spin_eV": 1.77}, "ground_state": {"method": "r²SCAN+rVV10", "program": "dft", "energy_above_hull_meV_per_atom": 40, "magnetic_order": "ferromagnetic", "kind_of_order_is_decided_in_this_method": false}, "notes_on_the_results": {"notes": ["Electrons, whose edge lies at the zone-boundary point k = (0, 0.5, 1): 2.02 mₑ in the ab plane and 170 along c, with a harmonic mean of 3.02. Their density-of-states mass, that of one band with both spins which would hold as many carriers as all their valleys do, is 2.87 mₑ. At the edge's own wavevector, the next band of its spin lies 0.29 eV higher. Among the states within 0.1 eV of the edge, that vertical distance falls to about 0.21 eV. The other spin's edge lies about 0.74 eV higher.", "Holes, whose edge lies at Γ: 2.19 mₑ in the ab plane and 110 along c, with a harmonic mean of 3.25. Their density-of-states mass, that of one band with both spins which would hold as many carriers as all their valleys do, is 2.49 mₑ. At the edge's own wavevector, the next band of its spin lies 0.39 eV lower. Among the states within 0.1 eV of the edge, that vertical distance falls to about 0.31 eV. The other spin's edge lies about 1.77 eV lower.", "The gap of these bands, 0.58 eV, is well under HSE06's, 2.44, so their edges may be other states than the real ones, or have other shapes.", "The remaining notes are on the crystal's structure and ground state.", "The magnetic order is undecided, since an order that lay near or below parallel spins in rougher runs has no final run on this structure.", "A distortion to a lower symmetry shifts atoms by up to 0.01 Å, which is averaged out in the structure that is given."], "on_the_method": {"known_error": "We have no test on magnets or on bands as narrow as its electrons' and holes', whose masses depend strongly on the functional, and whose real carriers often hop as small polarons."}}, "run_times": {"this_property": ["r²SCAN+rVV10 single point with band energies, 5 runs (15 atoms, 96 k-points, spin-polarised): from 20 s (bands at 39 k-points) to 2.3 min (bands at 258 k-points) on 16 vCPUs, summing to 5.6 min.", "BoltzTraP2, band interpolation and Boltzmann transport (15 atoms, 5 bands, 537 irreducible k-points): 5 s on 4 vCPUs (AMD EPYC).", "Together these used 89 vCPU-minutes."]}}